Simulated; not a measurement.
{"formula": "Pb4Y3BiO14", "space_group": "R-3m", "property": "electric field gradients and quadrupole couplings", "method": {"name": "r²SCAN", "program": "dft", "known_error": "In our tests on 74 crystals, 83 quadrupole couplings of various elements lay typically 10% from the measured ones, and within 25% four times in five, though small ones can be far off."}, "notes": ["The gradients are for atoms at rest. Vzz is the tensor's principal value of largest size. A coupling is the size of eQVzz/h, for the isotope's tabulated quadrupole moment Q (Stone, IAEA, INDC(NDS)-0833, 2021, and for Bi arXiv:2503.19488). A site's number counts its element's sites in the structure's order. The gradients are calculated with harder PAW data than usual, which can change the gradients at elements other than Bi by about a tenth.", "Spin–orbit coupling is left out, which can move the gradients at and beside Pb and Bi. In our tests it moved some heavy elements' by next to nothing, and Bi's in Bi₂Se₃ by over half.", "The remaining notes are on the crystal's structure and ground state.", "The gap in r²SCAN is typically 20 to 30% too narrow, by our tests."], "structure": {"cell": {"a": 7.592, "c": 18.523}, "sites": [["Pb", "3a", 0, 0, 0], ["Pb", "9d", 0.5, 0, 0.5], ["Y", "9e", 0.5, 0, 0], ["Bi", "3b", 0, 0, 0.5], ["O", "6c", 0, 0, 0.3708], ["O", "18h", 0.1454, 0.8546, 0.2004], ["O", "18h", 0.1474, 0.8526, 0.9488]], "relaxed_in": "r²SCAN", "starting_structure": "a guess, made by putting other elements into another crystal's structure, and relaxing or resizing it with learned potentials"}, "values": {"sites": {"Pb1": {"Vzz_1e21_V_per_m2": 31.3, "asymmetry": 0.0}, "Pb2": {"Vzz_1e21_V_per_m2": 31.1, "asymmetry": 0.16}, "Y": {"Vzz_1e21_V_per_m2": -7.67, "asymmetry": 0.2}, "Bi": {"Vzz_1e21_V_per_m2": -17.9, "asymmetry": 0.0, "Vzz_axis": "along c (towards a neighbouring O)", "isotope": "209Bi", "quadrupole_coupling_size_MHz": 183, "highest_NQR_line_MHz": 30.5}, "O1": {"Vzz_1e21_V_per_m2": 2.75, "asymmetry": 0.0, "isotope": "17O", "quadrupole_coupling_size_MHz": 1.7, "highest_NQR_line_MHz": 0.511}, "O2": {"Vzz_1e21_V_per_m2": -6.59, "asymmetry": 0.2, "isotope": "17O", "quadrupole_coupling_size_MHz": 4.08, "highest_NQR_line_MHz": 1.21}, "O3": {"Vzz_1e21_V_per_m2": -6.89, "asymmetry": 0.31, "isotope": "17O", "quadrupole_coupling_size_MHz": 4.27, "highest_NQR_line_MHz": 1.26}}}, "ground_state": {"method": "r²SCAN", "program": "dft", "energy_above_hull_meV_per_atom": 4, "magnetic_order": "none"}, "notes_on_the_results": {"notes": ["By Löwdin's projections, Bi's p orbital along the axis of Vzz holds 0.52 electrons, and the two across it 0.50 each on average. These counts move charge from anions to cations, so they compare only between sites with like neighbours, and to about 0.03 electron. In our tests an imbalance of under 0.2 electron followed the gradient poorly."]}, "run_times": {"this_property": ["r²SCAN single point with electric field gradients (22 atoms, 5×5×5 k-mesh, 800 eV cutoff): 51 s on 4 vCPUs (Intel Xeon).", "r²SCAN single point (22 atoms, 5×5×5 k-mesh): 35 s on 4 vCPUs (Intel Xeon).", "Together these used 5.7 vCPU-minutes."]}}